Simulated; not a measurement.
{"formula": "WRu3", "space_group": "Imm2", "property": "orbital make-up of the electronic states", "method": {"name": "r²SCAN, with Löwdin's projections of the states", "program": "our DFT code", "known_error": "In our tests on 61 crystals, our DFT code and VASP agreed within 0.05 eV on a centre and 1 point on a share nine times in ten, but another choice of orbitals often changes a share by 10 to 60% of itself, and typically moves a centre by 0.1 eV, or by 0.3 for an early metal's d and 0.7 for a metal's p."}, "notes": ["Our DFT code projects the states on free atoms' orbitals, made orthogonal by Löwdin's method, and our own script averages over energy, so counts and shares are approximate.", "A shell's centre is the mean energy of the middle 80% of its filled states, over all its element's atoms, and its marks are the means around their 10% and 90% points. Its count includes its share of the bonds, so a formally empty shell has one too.", "Energies are from the Fermi level, and states are counted down to −12 eV, or −17 for W 5d. A shell may have gaps between its marks, so its centre is a mean and needn't be a level. Weight in a distant band can pull a mark far out, and the centre too.", "Densities of states are of both spins, and are converged to about 5%, except beside narrow peaks and in dips. Those at the Fermi level are averaged over about 0.1 eV, so beside a steep edge they take in its tail.", "The rest of the states lies in shells that aren't named, such as most elements' outer s, or in no orbital, as between the atoms. Most metals' empty p shells aren't projected on, so their neighbours' counts and shares take in part of that weight.", "These states are calculated without spin–orbit coupling, which would split W 5d."], "caution": "The crystal's structure or ground state is in some doubt; see the notes after the results.", "values": {"filled_shells": {"W 5d": {"electrons_per_atom": 4.8, "centre_eV": -3.16, "lower_mark_eV": -5.6, "upper_mark_eV": -0.7}, "Ru 4d": {"electrons_per_atom": 7.2, "centre_eV": -3.07, "lower_mark_eV": -5.5, "upper_mark_eV": -0.9}}, "states_at_the_fermi_level_per_eV_per_atom": 0.78, "mean_states_per_eV_per_atom_in_ranges_from_the_fermi_level": {"−1.5 to 0 eV": 1.02, "−0.3 to 0 eV": 0.78, "0 to 0.3 eV": 0.81, "0 to 1.5 eV": 0.83}, "shares_at_the_fermi_level_percent": {"Ru 4d": 67, "W 5d": 25, "the rest": 9}, "states_at_the_fermi_level_per_eV_per_atom_of_its_element": {"W 5d": 0.77, "Ru 4d": 0.69}}, "structure": {"cell": {"a": 2.745, "b": 8.67, "c": 4.731}, "sites": [["W", "2a", 0, 0, 0], ["Ru", "2b", 0, 0.5, 0.0052], ["Ru", "4d", 0, 0.2491, 0.6708]], "relaxed_in": "r²SCAN", "starting_structure": "a calculated one from the Alexandria database"}, "ground_state": {"method": "r²SCAN", "program": "our DFT code", "energy_above_hull_meV_per_atom": 40, "magnetic_order": "none"}, "notes_on_the_results": {"notes": ["Within 1.5 eV of the Fermi level the density of states, per eV and atom and averaged over about 0.1 eV, is highest (1.55) at −1.35 eV. It stays above half of that from −2.98 to −0.63 eV. Within 1.5 eV of the Fermi level it is lowest (0.69) at −0.45 eV.", "The remaining notes are on the crystal's structure and ground state.", "The crystal lies 40 meV per atom above another structure of this formula, one from the Materials Project in space group P6_3/mmc."]}, "run_times": {"this_property": ["Our DFT code, r²SCAN single point with density of states (4 atoms, 13×13×13 k-mesh, 25×25×25 k-mesh for the density of states): 37 s on 16 vCPUs (AMD EPYC)."]}}